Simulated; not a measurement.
{"formula": "Ti5MoNi4", "space_group": "P4/mmm", "property": "Bader charges", "method": {"name": "r²SCAN, with Bader's analysis of the density", "program": "our DFT code", "known_error": "In our tests on over 100 crystals, our DFT code's and VASP's mean charges of an element differed by 0.01 e in the median, and by about 0.3 e at most, in perchlorates, where our DFT code's match a calculation with all the electrons."}, "notes": ["Sites are numbered by element in the order of the structure's list, and are given only where an element's atoms differ by 0.05 e or more.", "A Bader charge is not an oxidation state: in a salt it's usually smaller, and in an alloy it also counts how the atoms share the space.", "Our own script averages the atoms' charges, and gives any maximum of the density on a bond between two like atoms of a non-metal or metalloid to those atoms.", "Electrons between the atoms, as in an electride, count as an atom's unless the density has a maximum there.", "The remaining notes are on the crystal's structure and ground state.", "r²SCAN can give a metal moments that are too large, or that the real one lacks, and can choose the wrong order."], "structure": {"cell": {"a": 3.093, "c": 14.502}, "sites": [["Ti", "1a", 0, 0, 0], ["Ti", "2g", 0, 0, 0.1951], ["Ti", "2g", 0, 0, 0.3961], ["Mo", "1d", 0.5, 0.5, 0.5], ["Ni", "2h", 0.5, 0.5, 0.0978], ["Ni", "2h", 0.5, 0.5, 0.2891]], "relaxed_in": "r²SCAN", "starting_structure": "a calculated one from the Alexandria database"}, "values": {"mean_charges_e": {"Ti": 1.26, "Mo": -1.15, "Ni": -1.29}, "charges_of_unlike_sites_e": {"Ti1": 1.3, "Ti2": 1.32, "Ti3": 1.18}, "mean_basin_volumes_Å3": {"Ti": 10.3, "Mo": 19.9, "Ni": 16.9}}, "ground_state": {"method": "r²SCAN", "program": "our DFT code", "energy_above_hull_meV_per_atom": 54, "magnetic_order": "antiferromagnetic"}, "run_times": {"this_property": ["Our DFT code, r²SCAN single point with Bader charges (20 atoms, 324 k-points, spin-polarised): 66 s on 16 vCPUs (AMD EPYC)."]}}